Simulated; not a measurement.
{"reaction": "[Cr(H₂O)₆]³⁺ + C₁₀H₁₂N₂O₈⁴⁻ ⇌ [Cr(C₁₀H₁₂N₂O₈)]⁻ + 6 H₂O", "what": "Binding of C₁₀H₁₂N₂O₈⁴⁻, to give Cr(III) with 1 × ethylenediaminetetraacetate, at a net charge of −1", "ligand": {"name": "ethylenediaminetetraacetate", "as_a_neutral_molecule": "C₁₀H₁₆N₂O₈", "SMILES_without_its_movable_protons,_and_with_its_donors_numbered": "[O-:3]C(=[O:7])C[N:1](CC([O-:4])=[O:8])CC[N:2](CC([O-:5])=[O:9])CC([O-:6])=[O:10]"}, "about": "An equilibrium in water at 25 °C and infinite dilution, of the sort that decides what wet etches, cleans and polishes dissolve and keep in solution. A complex here has one central atom, and is given in its lowest form found, with whatever number of bound waters that has. Ions and ligands are crossed to fill series, so many of these species would really precipitate, polymerise or react further, or form too slowly to be seen, and none of that is considered.", "series": ["Binding of C₁₀H₁₂N₂O₈⁴⁻, to give M(III) with 1 × ethylenediaminetetraacetate, at a net charge of −1", "Binding of L, with a charge of −4, to give Cr(III) with 1 × L, at a net charge of −1", "Binding of C₁₀H₁₂N₂O₈⁴⁻, to give Cr(III) with n × ethylenediaminetetraacetate, at a net charge of +3 − 4n"], "method": {"solvent": "There are two models of the water, both inside a continuum. The fuller one gives each solute 12 explicit outer waters, beyond any that are bound to its centre. The other has no outer waters. The continuum has no hydrogen bonds, and hydrates small or highly charged ions too weakly, so without outer waters a reaction that neutralises charge is often too favourable by many powers of ten.", "structures": "The learned potential OrbMol-v2, with a cheap continuum and corrections from DFT, searched the number of bound waters, the donors, the protons' places, the shape and the conformation. The lowest forms were then relaxed in B3LYP-D4 by PySCF, in C-PCM water with SMD's radii, with def2-SVP on H to F, def2-TZVP on heavier atoms (less the main groups' f functions), and diffuse functions on N, chalcogens and halogens. They were ranked by their free energy in ωB97M-V, the main method, less 8 kJ/mol for each bound water, which is our estimate of its gain from outer waters. The lowest was given outer waters, as were any close second and any likely form with one or two more bound waters, which may last only among outer ones. The lowest of those was then taken, by that method and the potential's vibrations, or by DFT's own where those were in doubt. It's used in every method. The model with no outer waters uses the form from which that cluster was begun, which needn't be its own lowest. Except under its clusters, a species is described below as it is with no outer waters.", "outer_waters": "The learned potential searched about 250 arrangements of the outer waters on that form, and B3LYP-D4 relaxed the whole of the likeliest cluster in which the solute keeps its protons and ligands. Its vibrations are from one-sided differences of DFT's forces, less the potential's estimate of their anharmonic error. A solute X has the chemical potential of X(H₂O)₁₂, less that of (H₂O)₁₂ at a twelfth of the liquid's concentration. One minimum so stands for the liquid's many arrangements. Bound waters may come off as it relaxes, which leaves more than 12 outer ones, and those further ones are subtracted at water's own chemical potential. The solute's conformation isn't searched again among the waters, so it may keep an inner hydrogen bond that they would really open. A free ligand, or an ion with only water's ligands, usually has the mean of two or three independent searches. Any CCSD(T) value with outer waters is ωB97M-V's, plus what CCSD(T) changes in the reaction without them, in which each proton is for this counted as H₃O⁺ less H₂O. There is none if a species has another form among the waters.", "free_energies": "All methods share the terms for nuclear motion: a rigid rotor with B3LYP-D4's unscaled harmonic vibrations, from differences of its forces, with Grimme's free-rotor entropy for modes under about 100 cm⁻¹. Small imaginary wavenumbers, which waters' nearly free turns often give, count as real. The terms include the spin's multiplicity and the symmetry number, which for a complex and its clusters is that of its donors on the nearest ideal polyhedron, halved if it's chiral and its ligand isn't. A linear complex has the whole molecule's, if that is larger. Other forms, conformers and orbital degeneracy aren't counted. Solutes are at 1 mol/L, and water is the pure liquid.", "stand_ins": "So it searched again, with a closed-shell element standing in for the centre, for the forms and outer waters of [Cr(C₁₀H₁₂N₂O₈)]⁻. DFT relaxed both results with the real element, and the second was taken if it was clearly lower or a new form.", "energies": "Final energies are single points by PySCF, in the def2-TZVPD basis with density fitting, in SMD's continuum of water at 25 °C, with SMD18's radii for Br and I and at least 2 Å for each metal. Elements past Kr have def2's scalar-relativistic core potentials, and there is no other relativity, no spin–orbit coupling and no counterpoise correction. The second continuum is C-PCM, with 1.2 times the van der Waals radii (1.32 Å for H, and at least 2.4 Å for metals) and no surface tensions. The values in a vacuum are on the same structures. There most ions with two or more negative charges don't bind their last electrons, which only the basis holds in. Open shells are unrestricted. Several fillings of the centre's open shell were tried where its levels lie close. ", "water": "With outer waters, a water molecule's chemical potential is the step from (H₂O)₁₂ to (H₂O)₁₃, by the means of about 16 searches of each. Without them, it's that of one molecule in the continuum, at 55.34 mol/L.", "properties": "Charges, spins and Wiberg's bond orders are of ωB97M-V's orbitals in SMD, in intrinsic atomic orbitals that are built on the free atoms' Hartree–Fock orbitals. The frontier levels are that calculation's too, where the lowest empty one is often a diffuse state, and the dipole is about the centre of mass.", "tests": "Of 464 species that were searched again with twice the starts, 13 came out over 14 kJ/mol lower with outer waters, which is 2.5 powers of ten in a constant, and 13 as much higher. The largest fall was 25 kJ/mol. Of 925 searches of outer waters on ions that had several, 1 ended over 25 kJ/mol above their middle one, or the lower of two. Such a stray is left out, but wouldn't be noticed in a complex with a ligand, which nearly always has only one. In 189 reactions with no outer waters, ωB97M-V/def2-QZVPPD was 2.9 kJ/mol from the main method on average (4.2% of their free energies' mean size). In 189 reactions with no outer waters, ωB97M-V by Psi4 was 0.9 kJ/mol from the main method on average (1.3% of their free energies' mean size).", "runs": "The runs below include those on rival forms, whose warnings needn't apply to the forms that are used."}, "results": [{"model": "with 12 outer waters", "equation": "[Cr(H₂O)₆]³⁺ + C₁₀H₁₂N₂O₈⁴⁻ ⇌ [Cr(C₁₀H₁₂N₂O₈)]⁻ + 6 H₂O", "known_error": "Against 553 binding constants that were measured, or follow from measured constants, ωB97M-V's values with 12 outer waters were 2.5 powers of ten off on average (50% of their mean size), with a mean error of +1.8. The other methods' average misses were: PBE0-D3(BJ) 3.3, r²SCAN-D4 2.9, CCSD(T) 2.5 (on 131). Between like-charged cases that differ only in the ion or the ligand, the 2741 changes were off by 67% of their measured mean size, and 92% of the 1754 of a power of ten or more had the right sign. Within one oxidation state, the 2708 changes were off by 67% of their measured mean size, and 92% of the 1736 of a power of ten or more had the right sign. The check of ωB97M-V, whose marks were 2 powers of ten, 50% and 85%, was missed. For the 80 with a ligand that we class, like this one, as binding by three or more donors, the mean error was +6.2, with a standard deviation of 4.0. For the 6 with this case's charges, the mean error was +11.4, with a standard deviation of 2.8. For the 16 with this ion, the mean error was +0.8, with a standard deviation of 3.0. For the 21 with this ligand, the mean error was +11.7, with a standard deviation of 2.4.", "scatter": "Independent searches of one solute's outer waters scatter by about 6 kJ/mol, which here is a standard deviation of about 1.3 in the value.", "log₁₀ K of binding": {"ωB97M-V": 36.6, "PBE0-D3(BJ)": 39.0, "r²SCAN-D4": 38.6}, "agreement": "The 3 methods agree in sign, and span 2.4, or 7% of ωB97M-V's value. They share the structures and the model of the water, whose errors aren't in that spread."}, {"model": "with no outer waters", "equation": "[Cr(H₂O)₆]³⁺ + C₁₀H₁₂N₂O₈⁴⁻ ⇌ [Cr(C₁₀H₁₂N₂O₈)]⁻ + 6 H₂O", "known_error": "Against 553 binding constants that were measured, or follow from measured constants, ωB97M-V's values with no outer waters were 9.3 powers of ten off on average (185% of their mean size), with a mean error of +9.3. The other methods' average misses were: PBE0-D3(BJ) 10.0, r²SCAN-D4 10.1, LC-ωPBE-D3(BJ) 10.4, CCSD(T) 9.1 (on 188). Between like-charged cases that differ only in the ion or the ligand, the 2741 changes were off by 121% of their measured mean size, and 93% of the 1754 of a power of ten or more had the right sign. Within one oxidation state, the 2708 changes were off by 120% of their measured mean size, and 93% of the 1736 of a power of ten or more had the right sign. The check of ωB97M-V, whose marks were 2 powers of ten, 50% and 85%, was missed. For the 80 with a ligand that we class, like this one, as binding by three or more donors, the mean error was +16.8, with a standard deviation of 9.9. For the 6 with this case's charges, the mean error was +37.6, with a standard deviation of 11.6. For the 16 with this ion, the mean error was +14.1, with a standard deviation of 9.2. For the 21 with this ligand, the mean error was +27.0, with a standard deviation of 9.8.", "log₁₀ K of binding": {"ωB97M-V": 71.2, "PBE0-D3(BJ)": 72.2, "r²SCAN-D4": 72.7, "LC-ωPBE-D3(BJ)": 74.9}, "agreement": "The 4 methods agree in sign, and span 3.7, or 5% of ωB97M-V's value. They share the structures and the model of the water, whose errors aren't in that spread.", "in_another_continuum": {"ωB97M-V in C-PCM": 95.8}}], "free_energy's_parts_kJ_per_mol": {"ωB97M-V energy in a vacuum": -4141.8, "ωB97M-V SMD solvation": 3849.7, "B3LYP-D4 nuclear motion, with spin and symmetry": -114.2, "total with no outer waters": -406.3, "ωB97M-V change to the model with outer waters": 197.1, "total with 12 outer waters": -209.1}, "species": [{"species": "[Cr(H₂O)₆]³⁺", "spin": "quartet", "spins_tried": ["quartet"], "ωB97M-V_⟨S²⟩": 3.763, "coordination_number": 6, "shape": "octahedral", "bonds_to_the_centre": [{"donor": "H₂O", "B3LYP-D4_lengths_Å": [1.988, 1.991, 1.991, 1.993, 1.995, 1.996], "ωB97M-V_bond_orders": [0.37, 0.37, 0.37, 0.37, 0.36, 0.36]}], "ωB97M-V_charges_e": {"Cr": 1.64, "H₂O, on average": 0.23}, "ωB97M-V_spin_on_the_centre": 2.94, "most_positive_proton": {"on": "O", "ωB97M-V_charge_e": 0.457, "B3LYP-D4_bond_length_Å": 0.974}, "ωB97M-V_levels_eV": {"highest filled": -12.449, "lowest empty": -0.584}, "ωB97M-V_dipole_D": 4.31, "ωB97M-V_SMD_solvation_energy_kJ_per_mol": -1988.0, "B3LYP-D4_zero_point_energy_kJ_per_mol": 400.4, "symmetry_number": 24, "searched": {"relaxations by the learned potential": 264, "constitutions ranked by DFT": 5, "forms that DFT began to relax": 3}, "its_clusters_with_outer_waters": [{"hydrogen_bonds_given_to_the_outer_waters": 12, "hydrogen_bonds_taken_from_them": 3, "ωB97M-V_charge_on_them_e": 1.01, "B3LYP-D4_bonds_to_the_centre_Å": {"H₂O": [1.98, 1.987, 1.99, 2.017, 2.017, 2.024]}, "ωB97M-V_chemical_potential_less_that_with_no_outer_waters_kJ_per_mol": -96.3}, {"hydrogen_bonds_given_to_the_outer_waters": 12, "hydrogen_bonds_taken_from_them": 2, "ωB97M-V_charge_on_them_e": 1.02, "B3LYP-D4_bonds_to_the_centre_Å": {"H₂O": [1.986, 1.995, 1.997, 2.0, 2.007, 2.009]}, "ωB97M-V_chemical_potential_less_that_with_no_outer_waters_kJ_per_mol": -104.4}, {"hydrogen_bonds_given_to_the_outer_waters": 12, "hydrogen_bonds_taken_from_them": 2, "ωB97M-V_charge_on_them_e": 1.03, "B3LYP-D4_bonds_to_the_centre_Å": {"H₂O": [1.986, 1.988, 1.999, 2.001, 2.006, 2.012]}, "ωB97M-V_chemical_potential_less_that_with_no_outer_waters_kJ_per_mol": -103.5}]}, {"species": "C₁₀H₁₂N₂O₈⁴⁻", "spin": "singlet", "ωB97M-V_most_negative_donor's_charge_e": -0.8, "ωB97M-V_levels_eV": {"highest filled": -7.867, "lowest empty": 1.064}, "ωB97M-V_dipole_D": 9.21, "ωB97M-V_SMD_solvation_energy_kJ_per_mol": -2376.1, "B3LYP-D4_zero_point_energy_kJ_per_mol": 605.6, "symmetry_number": 1, "searched": {"relaxations by the learned potential": 352, "constitutions ranked by DFT": 1, "forms that DFT began to relax": 5}, "its_clusters_with_outer_waters": [{"hydrogen_bonds_given_to_the_outer_waters": 0, "hydrogen_bonds_taken_from_them": 13, "ωB97M-V_charge_on_them_e": -1.1, "ωB97M-V_chemical_potential_less_that_with_no_outer_waters_kJ_per_mol": -44.9}, {"hydrogen_bonds_given_to_the_outer_waters": 0, "hydrogen_bonds_taken_from_them": 13, "ωB97M-V_charge_on_them_e": -1.1, "ωB97M-V_chemical_potential_less_that_with_no_outer_waters_kJ_per_mol": -43.7}, {"hydrogen_bonds_given_to_the_outer_waters": 0, "hydrogen_bonds_taken_from_them": 13, "ωB97M-V_charge_on_them_e": -1.13, "ωB97M-V_chemical_potential_less_that_with_no_outer_waters_kJ_per_mol": -47.0}]}, {"species": "[Cr(C₁₀H₁₂N₂O₈)]⁻", "spin": "quartet", "spins_tried": ["quartet"], "ωB97M-V_⟨S²⟩": 3.772, "coordination_number": 6, "shape": "distorted octahedral", "opposite_each_other": ["amine N of C₁₀H₁₂N₂O₈ and carboxyl O of C₁₀H₁₂N₂O₈", "amine N of C₁₀H₁₂N₂O₈ and carboxyl O of C₁₀H₁₂N₂O₈", "carboxyl O of C₁₀H₁₂N₂O₈ and carboxyl O of C₁₀H₁₂N₂O₈"], "bonds_to_the_centre": [{"donor": "carboxyl O of C₁₀H₁₂N₂O₈", "B3LYP-D4_lengths_Å": [1.969, 1.97, 1.99, 1.991], "ωB97M-V_bond_orders": [0.39, 0.39, 0.39, 0.39]}, {"donor": "amine N of C₁₀H₁₂N₂O₈", "B3LYP-D4_lengths_Å": [2.087, 2.087], "ωB97M-V_bond_orders": [0.35, 0.35]}], "ωB97M-V_charges_e": {"Cr": 1.41, "C₁₀H₁₂N₂O₈": -2.42}, "ωB97M-V_spin_on_the_centre": 2.95, "ωB97M-V_levels_eV": {"highest filled": -9.819, "lowest empty": 0.844}, "ωB97M-V_dipole_D": 19.99, "ωB97M-V_SMD_solvation_energy_kJ_per_mol": -329.6, "B3LYP-D4_zero_point_energy_kJ_per_mol": 631.2, "symmetry_number": 1.0, "searched": {"relaxations by the learned potential": 540, "constitutions ranked by DFT": 37, "forms that DFT began to relax": 11}, "other_forms": [{"form": "[Cr(C₁₀H₁₂N₂O₈)(H₂O)]⁻", "spin": "quartet", "shape": "octahedral", "donors": {"carboxyl O of C₁₀H₁₂N₂O₈": 3, "amine N of C₁₀H₁₂N₂O₈": 2, "H₂O": 1}, "free_energy_above_it_with_no_outer_waters_kJ_per_mol": {"ωB97M-V": 25.4, "PBE0-D3(BJ)": 20.8, "r²SCAN-D4": 19.7, "LC-ωPBE-D3(BJ)": 27.5}}], "B3LYP-D4_harmonic_wavenumbers_cm⁻¹": "44 52 58 79 119 122 173 178 197 216 218 236 268 275 305 334 362 365 372 390 400 413 424 442 476 490 542 544 553 556 581 592 627 665 725 732 747 754 849 887 927 933 937 941 971 975 980 987 1006 1032 1056 1099 1112 1113 1178 1224 1251 1281 1284 1300 1312 1324 1326 1333 1338 1358 1360 1372 1378 1386 1407 1428 1432 1442 1445 1473 1478 1658 1662 1662 1682 3074 3078 3080 3080 3083 3083 3136 3139 3140 3144 3144 3148", "B3LYP-D4_atoms_Å": "Cr 0.000 0.000 0.000; O -0.238 -1.913 -0.496; C 0.684 -2.713 -0.059; O 0.620 -3.943 -0.124; C 1.891 -2.034 0.602; N 1.985 -0.633 0.131; C 2.586 -0.563 -1.233; C 1.737 0.229 -2.218; O 0.553 0.542 -1.811; O 2.183 0.509 -3.333; C 2.635 0.325 1.076; C 2.136 1.738 0.791; N 0.646 1.771 0.896; C -0.027 2.839 0.121; C -1.447 2.383 -0.243; O -1.641 1.101 -0.239; O -2.310 3.211 -0.541; C 0.187 1.768 2.315; C -0.290 0.400 2.783; O -0.430 -0.491 1.859; O -0.541 0.206 3.975; H 1.715 -2.038 1.687; H 2.813 -2.598 0.400; H 3.596 -0.131 -1.185; H 2.688 -1.577 -1.643; H 3.730 0.280 0.974; H 2.384 0.017 2.099; H 2.413 2.054 -0.223; H 2.586 2.451 1.498; H 0.516 2.999 -0.821; H -0.054 3.791 0.671; H 0.986 2.130 2.978; H -0.663 2.456 2.429", "its_clusters_with_outer_waters": [{"hydrogen_bonds_given_to_the_outer_waters": 0, "hydrogen_bonds_taken_from_them": 8, "ωB97M-V_charge_on_them_e": -0.46, "B3LYP-D4_bonds_to_the_centre_Å": {"carboxyl O of C₁₀H₁₂N₂O₈": [1.958, 1.974, 1.986, 1.99], "amine N of C₁₀H₁₂N₂O₈": [2.083, 2.083]}, "ωB97M-V_chemical_potential_less_that_with_no_outer_waters_kJ_per_mol": -3.7}], "the_first_cluster's_B3LYP-D4_atoms_Å": "Cr 0.000 0.000 0.000; O -0.249 -1.937 -0.383; C 0.593 -2.721 0.213; O 0.465 -3.947 0.269; C 1.773 -2.026 0.900; N 1.945 -0.666 0.336; C 2.663 -0.711 -0.972; C 1.887 -0.053 -2.099; O 0.710 0.375 -1.803; O 2.386 0.034 -3.229; C 2.537 0.343 1.270; C 2.100 1.744 0.852; N 0.605 1.816 0.821; C 0.036 2.844 -0.082; C -1.339 2.385 -0.574; O -1.576 1.113 -0.475; O -2.132 3.192 -1.064; C 0.023 1.919 2.192; C -0.507 0.590 2.702; O -0.590 -0.356 1.833; O -0.851 0.469 3.884; H 1.529 -1.949 1.969; H 2.686 -2.629 0.802; H 3.650 -0.233 -0.887; H 2.839 -1.754 -1.267; H 3.635 0.271 1.265; H 2.193 0.109 2.285; H 2.471 1.989 -0.151; H 2.505 2.491 1.551; H 0.679 2.945 -0.968; H -0.034 3.827 0.406; H 0.765 2.320 2.897; H -0.825 2.619 2.184; O -2.062 -2.267 -2.503; H -1.812 -1.465 -3.018; H -1.438 -2.266 -1.747; O -4.519 -1.637 -1.388; H -3.656 -1.871 -1.807; H -4.881 -0.904 -1.935; O -3.277 2.009 -3.372; H -2.563 1.352 -3.556; H -2.983 2.456 -2.550; O -5.491 0.629 -2.707; H -6.101 0.611 -3.459; H -4.692 1.143 -3.011; O -5.882 1.724 -0.130; H -5.184 1.169 0.286; H -5.875 1.418 -1.061; O 1.643 -5.196 2.441; H 2.569 -5.393 2.234; H 1.281 -4.794 1.617; O 1.523 -3.141 4.384; H 0.588 -2.839 4.421; H 1.542 -3.850 3.705; O -3.858 -0.018 0.753; H -3.064 0.429 0.398; H -4.085 -0.670 0.046; O 4.939 -0.942 -3.762; H 4.048 -0.575 -3.559; H 5.488 -0.164 -3.937; O 0.802 0.172 -5.529; H 0.994 -0.640 -6.022; H 1.395 0.138 -4.743; O -1.294 0.128 -3.716; H -0.647 0.313 -3.001; H -0.719 0.099 -4.515; O -1.120 -2.202 4.546; H -1.450 -2.253 5.456; H -1.087 -1.238 4.338"}], "run_times": ["a search by a learned potential (OrbMol-v2, with a cheap continuum), with single points by B3LYP-D4 in C-PCM water in PySCF, 2 runs (3 to 19 atoms): 18 to 192 s each on 8 vCPUs (AMD EPYC).", "relaxation of the likeliest forms by B3LYP-D4 in C-PCM water, in PySCF (19 atoms): 407 s on 8 vCPUs (AMD EPYC).", "a search by a learned potential (OrbMol-v2, with a cheap continuum), with single points and forces by B3LYP-D4 in C-PCM water in PySCF (19 atoms): 285 s on 8 vCPUs (AMD EPYC).", "relaxation of the likeliest forms by B3LYP-D4 in C-PCM water, in PySCF (3 atoms): 17 s on 4 vCPUs (AMD EPYC).", "vibrations by B3LYP-D4 in C-PCM water, in PySCF (3 atoms): 5 s on 4 vCPUs (AMD EPYC).", "def2-TZVPD single points in PySCF, in four functionals in SMD water, and in ωB97M-V also in C-PCM and a vacuum, 4 runs (3 to 19 atoms): 11 to 579 s each on 4 vCPUs (AMD EPYC).", "vibrations by B3LYP-D4 in C-PCM water, in PySCF (19 atoms): 349 s on 16 vCPUs (AMD EPYC).", "a search of outer waters by a learned potential (OrbMol-v2, with a cheap continuum), 7 runs (55 to 69 atoms): 605 to 1,637 s each on 32 vCPUs (AMD EPYC, Intel Xeon).", "relaxation with outer waters by B3LYP-D4 in C-PCM water, in PySCF, 3 runs (55 atoms): 1,147 to 1,339 s each on 16 vCPUs (AMD EPYC, Intel Xeon).", "def2-TZVPD single points in PySCF, in three functionals in SMD water, 3 runs (55 atoms): 1,394 to 2,023 s each on 16 vCPUs (AMD EPYC, Intel Xeon).", "vibrations with outer waters by B3LYP-D4 in C-PCM water, in PySCF, 32 runs (55 to 69 atoms): 1,763 to 4,298 s each on 32 vCPUs (AMD EPYC, Intel Xeon).", "a search by a learned potential (OrbMol-v2, with a cheap continuum), with single points by B3LYP-D4 in C-PCM water in PySCF (32 atoms): 749 s on 16 vCPUs (AMD EPYC).", "relaxation of the likeliest forms by B3LYP-D4 in C-PCM water, in PySCF, 3 runs (32 to 36 atoms): 1,045 to 1,657 s each on 16 vCPUs (AMD EPYC, Intel Xeon).", "def2-TZVPD single points in PySCF, in four functionals in SMD water, and in ωB97M-V also in C-PCM and a vacuum, 4 runs (32 atoms): 1,135 to 1,642 s each on 8 vCPUs (AMD EPYC).", "vibrations by B3LYP-D4 in C-PCM water, in PySCF, 5 runs (32 to 36 atoms): 958 to 1,785 s each on 32 vCPUs (AMD EPYC, Intel Xeon).", "relaxation with outer waters by B3LYP-D4 in C-PCM water, in PySCF, 5 runs (68 to 69 atoms): 1,056 to 3,847 s each on 32 vCPUs (AMD EPYC, Intel Xeon).", "def2-TZVPD single points in PySCF, in three functionals in SMD water, 4 runs (68 to 69 atoms): 1,332 to 2,091 s each on 60 vCPUs (Intel Xeon).", "a search by a learned potential (OrbMol-v2, with a cheap continuum), with single points and forces by B3LYP-D4 in C-PCM water in PySCF (48 atoms): 3,541 s on 16 vCPUs (AMD EPYC).", "a search by a learned potential (OrbMol-v2, with a cheap continuum and a closed-shell stand-in for the centre), with single points and forces by B3LYP-D4 in C-PCM water in PySCF (48 atoms): 5,031 s on 16 vCPUs (AMD EPYC).", "def2-TZVPD single points in PySCF, in four functionals in SMD water, and in ωB97M-V also in C-PCM and a vacuum, 4 runs (33 to 36 atoms): 1,510 to 1,867 s each on 16 vCPUs (AMD EPYC, Intel Xeon).", "a search for forms with more bound waters by a learned potential (OrbMol-v2, with a cheap continuum), with single points by B3LYP-D4 in C-PCM water in PySCF (36 atoms): 267 s on 16 vCPUs (AMD EPYC).", "a search of outer waters by a learned potential (OrbMol-v2, with a cheap continuum), with a closed-shell stand-in for the centre (69 atoms): 2,148 s on 32 vCPUs (AMD EPYC)."]}